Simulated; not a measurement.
{"material": "amorphous Si₂₃Se₇₇", "nominal_atomic_percent": {"Se": 77.0, "Si": 23.0}, "how_its_cells_were_made": "A learned potential (a NEP) cooled 6 melts of about 100 atoms (starting temperature 1200 K) at 0.7 K/ps, under 0.3 GPa, and another, PET-MAD, annealed them. VASP, in r²SCAN+rVV10 without spin, then relaxed each glass's atoms and volume at 0 K. The melts were cooled under a load, which was chosen to bring six trial glasses near their measured densities. So fast a quench leaves more disorder than a real glass has, and the composition may really crystallise or unmix.", "cell": "Number 5 of 6. One cell's values scatter about the glass's.", "atoms_in_the_cell": {"Se": 77, "Si": 23}, "structure": {"method": "A learned potential's quench, last relaxed in r²SCAN+rVV10 by our DFT code.", "cubic_cell_side_angstrom": 14.747, "positions_angstrom": {"Se": [[8.96, 8.2, 2.37], [4.58, 1.17, 1.35], [1.12, 0.51, 1.85], [6.98, 10.14, 10.35], [3.64, 0.25, 5.37], [1.5, 12.12, 4.69], [12.38, 7.34, 0.97], [3.77, 9.67, 2.34], [9.18, 7.03, 4.63], [13.99, 3.8, 2.49], [4.91, 6.04, 5.68], [10.8, 13.62, 2.91], [13.75, 8.55, 8.48], [6.26, 3.08, 13.16], [12.11, 2.39, 2.75], [2.11, 3.78, 0.12], [11.29, 11.23, 9.67], [3.8, 8.06, 5.29], [12.69, 4.29, 5.97], [3.89, 1.43, 9.05], [12.45, 14.32, 11.12], [3.78, 6.65, 13.16], [5.42, 4.58, 1.6], [14.72, 1.23, 5.16], [0.62, 2.79, 8.48], [13.51, 12.16, 7.24], [0.22, 8.84, 2.78], [8.42, 4.64, 11.0], [1.92, 4.3, 11.45], [9.16, 4.41, 7.18], [0.36, 7.01, 4.23], [5.34, 13.51, 11.41], [2.03, 4.1, 7.13], [1.62, 7.8, 6.07], [9.69, 3.04, 0.11], [2.48, 7.71, 9.64], [6.65, 14.16, 7.63], [6.01, 13.07, 13.64], [11.86, 9.53, 4.12], [6.22, 9.26, 14.34], [3.56, 10.41, 12.36], [0.09, 7.53, 12.15], [0.42, 10.71, 6.2], [8.12, 8.26, 6.12], [9.35, 7.65, 13.24], [13.96, 12.86, 13.96], [5.08, 11.57, 5.22], [11.08, 1.14, 6.15], [13.98, 1.92, 13.64], [9.35, 5.11, 1.31], [4.87, 5.14, 9.35], [8.18, 1.83, 1.46], [6.15, 6.27, 7.64], [7.8, 1.29, 12.71], [1.39, 14.73, 11.41], [3.87, 11.76, 1.25], [11.45, 10.62, 0.55], [11.44, 3.0, 9.42], [2.64, 3.44, 3.81], [14.69, 4.23, 10.16], [2.65, 0.26, 13.41], [3.02, 12.79, 8.2], [0.36, 10.96, 10.57], [3.68, 10.55, 8.52], [2.03, 8.5, 1.32], [7.1, 14.61, 3.95], [10.25, 13.75, 13.93], [8.67, 11.86, 5.47], [11.62, 4.97, 13.09], [8.04, 11.88, 1.63], [5.67, 2.93, 6.44], [7.19, 0.14, 10.84], [11.38, 10.72, 11.96], [6.0, 10.38, 8.24], [6.27, 7.96, 10.89], [10.91, 6.74, 9.8], [11.69, 7.32, 4.83]], "Si": [[12.68, 2.24, 4.94], [6.2, 2.63, 0.63], [10.04, 6.05, 11.79], [4.98, 0.88, 7.12], [1.27, 1.67, 14.61], [3.6, 3.21, 1.76], [0.49, 8.7, 10.22], [3.3, 12.82, 5.94], [2.1, 6.57, 11.59], [9.93, 4.73, 9.31], [4.9, 8.58, 12.6], [11.1, 3.18, 7.18], [13.44, 10.77, 9.02], [14.19, 14.66, 12.56], [8.68, 13.03, 3.52], [4.91, 11.12, 14.07], [12.0, 12.8, 12.77], [6.75, 13.09, 5.63], [4.08, 3.47, 8.02], [10.15, 12.44, 1.04], [11.11, 8.9, 2.05], [10.63, 6.33, 14.63], [0.75, 2.26, 3.27]]}}, "density": {"method": "The volume that VASP's r²SCAN+rVV10 gave after the learned potential's quench.", "known_error": "It was about 4% under the measured density in 32 chalcogenide glasses and films.", "g_per_cm3": 3.48}, "thermal_conductivity": {"method": "Calculated by the harmonic theory of Allen and Feldman, in r²SCAN+rVV10 without spin, by our plane-wave PAW DFT code. That relaxed the cell's atoms again at its volume, to 0.003 eV/Å, and found its force constants by perturbation theory, at 300 eV and Γ. They were interpolated to 4×4×4 wavevectors, with the long-ranged forces of the Born charges. A mode's diffusivity sums its couplings to the others by the heat flux, and we gave that sum's delta function a Gaussian's standard deviation of 0.44 meV, which is four spacings of the lower half of the modes. The modes have Bose–Einstein statistics, and the structure is frozen at every temperature. Anharmonicity, the long free paths of sound waves, any electrons' heat and a film's interfaces are left out.", "known_error": "It usually reads low, and it failed its check on changes. For about 35 chalcogenide glasses and films at room temperature, it gave a median of about 0.75 of the measured value, and 0.6 to 1.15 for eight in ten. Most bulk selenides read about 0.7, as did Ge₂Sb₂Te₅, the best-measured film, while one laboratory's films and two Te-rich glasses mostly read high. It followed the changes among bulk Ge–Ga–Se glasses, but among like tellurides it did worse than assuming none. Other temperatures are unchecked, and many such glasses soften or crystallise below 600 K.", "at_300_k_w_per_m_k": 0.127, "along_x_y_and_z_at_300_k_w_per_m_k": [0.12, 0.117, 0.143], "by_temperature_w_per_m_k": {"100 K": 0.107, "150 K": 0.115, "200 K": 0.121, "250 K": 0.124, "300 K": 0.127, "400 K": 0.129, "500 K": 0.13, "600 K": 0.131}}, "dielectric_response": {"method": "Perturbation theory in r²SCAN+rVV10 by our DFT code, on one shifted k-point, with the ions' part from the harmonic modes at Γ. One soft mode can dominate that part in a cell.", "known_error": "These weren't checked against measurements, and defect levels in a quenched cell's gap can inflate them. In 99 chalcogenide cells the electronic constant was a median 6% above that of a method in VASP, and the static one 9%.", "electronic_dielectric_constant": 4.99, "static_dielectric_constant": 6.25, "mean_born_charges_e": {"Se": -0.64, "Si": 2.15}}, "run_times": ["r²SCAN+rVV10 relaxation, perturbation theory with a field and Allen–Feldman sums in our DFT code (100 atoms): 1,091 s on 16 vCPUs (AMD EPYC)."]}